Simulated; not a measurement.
{"formula": "Cu8SiSe6", "space_group": "Pmn2_1", "property": "self-trapping of a carrier as a small polaron", "of": {"carrier": "hole"}, "method": {"name": "r²SCAN supercell at one k-point, searched from several distortions in PBEsol, with the carrier's self-interaction avoided by taking its energy from an orbital of the distorted, neutral cell and its forces from a run with a twentieth of it", "program": "VASP 6.6.1, with our DFT code for the permittivities", "known_error": "In 34 cases in oxides and halides, of which only three were free holes, it agreed with measurement on whether a carrier traps itself."}, "notes": ["Only a few of the crystal's bonds and sites were distorted, so a trap elsewhere isn't ruled out.", "The remaining notes are on the crystal's structure and ground state.", "r²SCAN puts Cu's and Ag's filled d levels too high, so such a compound's gap is typically 0.6 to 1.1 eV too narrow, and can close."], "caution": "Some of these results are doubtful; see the notes after them.", "values": {"trapping_energy_eV": 0.0}, "structure": {"cell": {"a": 7.23, "b": 7.201, "c": 10.213}, "sites": [["Cu", "2a", 0, 0.0866, 0], ["Cu", "2a", 0, 0.2516, 0.442], ["Cu", "4b", 0.2176, 0.601, 0.8134], ["Cu", "4b", 0.1886, 0.6492, 0.1274], ["Cu", "4b", 0.1868, 0.0032, 0.2069], ["Si", "2a", 0, 0.7547, 0.4762], ["Se", "2a", 0, 0.2838, 0.207], ["Se", "2a", 0, 0.5035, 0.6096], ["Se", "2a", 0, 0.7589, 0.9555], ["Se", "2a", 0, 1.0077, 0.6029], ["Se", "4b", 0.2396, 0.2519, 0.8557]], "relaxed_in": "r²SCAN", "starting_structure": "a measured one from the Crystallography Open Database"}, "ground_state": {"method": "r²SCAN", "program": "our DFT code", "energy_above_hull_meV_per_atom": 74, "magnetic_order": "none"}, "notes_on_the_results": {"notes": ["By its imaginary polar vibration the perfect crystal would distort at 0 K, and these numbers are for the undistorted form.", "The supercell has 60 atoms, and its images lie 10.2 Å apart. In that cell, at one mean-value k-point, away from Γ, VASP relaxed seven starting distortions with PBEsol, in which none bound the hole, and then the likeliest of them with r²SCAN. In r²SCAN, at that k-point, the undistorted cell's highest filled orbital is 70% on Cu and 30% on Se, counting only what lies within spheres about the atoms.", "No self-trapped hole was found. From the likeliest starting structure it spread too far to count as localised in both functionals, even when the forces that it exerts on the atoms were artificially increased. So the trapping energy is given as 0. A large polaron, wider than the cell, isn't ruled out.", "A starting distortion around a single atom was calculated for Cu and Se, and for no other element. A lower state may have been missed, since the starting structures covered two of the five sites of Cu and two of the five sites of Se."]}, "run_times": {"this_property": ["Our DFT code, r²SCAN single point (30 atoms, 24 k-points): 47 s on 4 vCPUs (AMD EPYC).", "Our DFT code, r²SCAN DFPT Γ-point phonons, permittivity and Born charges with their ground state (30 atoms, 72 k-points, further k-points of its own for the field's response): 12 min on 16 vCPUs (AMD EPYC).", "Our DFT code, r²SCAN DFPT Γ-point phonons with their ground state (30 atoms, 280 k-points): 26 min on 16 vCPUs (AMD EPYC)."]}}